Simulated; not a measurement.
{"formula": "Rb2LiLa(BO3)2", "space_group": "P2_1/c", "property": "band gap under pressure", "method": {"name": "r²SCAN, from cells of slightly less and more volume with the shape and atoms relaxed, at 0 K", "program": "dft", "known_error": "In our tests of r²SCAN on nine mostly stiff crystals without moments, the gap's dE/d ln V was on average 1.0 eV from the measured one and its dE/dP 7 meV per GPa, though a soft crystal's error per GPa can be many times that."}, "notes": ["The remaining notes are on the crystal's structure and ground state.", "The gap in r²SCAN is typically 20 to 30% too narrow, by our tests."], "values": {"gap_slope_with_pressure_meV_per_GPa": 83.9, "gap_slope_with_log_volume_eV": -4.78, "least_direct_gap_slope_with_log_volume_eV": -4.78, "hydrostatic_bulk_modulus_GPa": 57.0}, "structure": {"cell": {"a": 7.233, "b": 9.775, "c": 10.201, "beta": 90.81}, "sites": [["Rb", "4e", 0.18, 0.0774, 0.0808], ["Rb", "4e", 0.2548, 0.0895, 0.4569], ["Li", "4e", 0.0583, 0.1544, 0.756], ["La", "4e", 0.3562, 0.7336, 0.2601], ["B", "4e", 0.1765, 0.7279, 0.0048], ["B", "4e", 0.3458, 0.0659, 0.7695], ["O", "4e", 0.087, 0.6817, 0.8939], ["O", "4e", 0.0873, 0.7172, 0.61], ["O", "4e", 0.1956, 0.5152, 0.2981], ["O", "4e", 0.3177, 0.2044, 0.7473], ["O", "4e", 0.3693, 0.7196, 0.0097], ["O", "4e", 0.4805, 0.5093, 0.7423]], "relaxed_in": "r²SCAN", "starting_structure": "a measured one from the Crystallography Open Database"}, "ground_state": {"method": "r²SCAN", "program": "dft", "energy_above_hull_meV_per_atom": 0, "band_gap_eV": 4.75, "magnetic_order": "none"}, "notes_on_the_results": {"notes": ["With 2% less and more volume (steps of 0.02 in ln V), and the shape and atoms relaxed, the pressure changes by +1.20 and −1.08 GPa, which is a bulk modulus of 57.0 GPa. Each 1% of volume changes a by 0.30%, b by 0.40% and c by 0.30%, and the angles too.", "The r²SCAN gap changes by +95 meV when squeezed and by −96 meV when stretched, so dE/d ln V is −4.78 eV and dE/dP is 83.9 meV per GPa.", "The gap stays direct, so the least direct gap has nearly the same slope."]}, "run_times": {"this_property": ["r²SCAN relaxation in a fixed cell, 7 runs (48 atoms, 54 k-points): from 33 s (4 steps) to 3.1 min (5 steps) on 16 vCPUs, summing to 8.8 min.", "r²SCAN single point with band energies, 3 runs (48 atoms, 16 k-points, bands at 21 k-points): 11 to 18 s each on 16 vCPUs (AMD EPYC), summing to 44 s.", "Together these used 2.5 vCPU-hours."]}}